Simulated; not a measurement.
{"formula": "Ba2Mg4AgIn3", "space_group": "P-4m2", "property": "optical response and colour of a metal", "method": {"name": "r²SCAN", "program": "dft", "known_error": "In our tests on 21 metals, its reflectance near 633 nm missed the measured one by 4 percentage points in the median, but by 19 to 28 in copper, TiN and AuAl₂, and in an earlier test by 38 in VN."}, "notes": ["The spectrum is that of independent particles, without local fields or spin–orbit coupling. The free electrons' damping isn't calculated, but taken as 0.1 eV. The transitions between bands are smeared by 0.1 eV, and their lifetimes, which would smooth peaks and dips, are left out.", "A reflectance is a flat surface's at normal incidence, and the colour is that of its mirror reflection in daylight. They and ε are means over polarisations. The film is free-standing and has that mean ε, and the sunlight is AM1.5G. The sphere is far smaller than the wavelength, and a value for a range is a mean over photon energy. The dip is the lowest clear local minimum from 390 to 750 nm, and its place is only rough.", "The lowest plasmon is taken as the first energy at which ε₁ rises through zero with an ε₂ under 2, or under 5 if that zero is sharp. The strongest peak of energy loss can lie far higher. Over 8 eV ε₁ often grazes zero, so the plasmon can be many eV wide, and another zero could have counted. Its energy hasn't been tested against measurement."], "values": {"unscreened_plasma_energy_of_free_electrons_eV": 3.64, "least_unscreened_plasma_energy_over_polarisations_eV": 2.55, "polarisation_of_plasmon_and_onset": "across c", "lowest_plasmon_eV": 9.92, "interband_onset_eV": null, "reflectance_percent": {"450 nm": 52, "550 nm": 46, "633 nm": 56, "650 nm": 58}, "permittivity_at_633_nm": {"ε1": -4.9, "ε2": 11}, "dip_in_reflectance": {"wavelength_nm": 510, "reflectance_percent": 44}, "interband_ε2": {"0.5 eV": 69, "0.75 eV": 44, "1 eV": 34, "1.25 eV": 24, "1.5 eV": 16, "2 eV": 11, "3 eV": 12, "5 eV": 3.2}, "plasmonic_quality_−ε1/ε2_at_633_nm": 0.45, "colour_CIELAB": {"L*": 75, "a*": 8, "b*": -3, "C*": 8}, "sunlight_absorbed_by_an_opaque_piece_percent": 39, "daylight_through_a_10_nm_film_percent": 38, "width_of_hyperbolic_range_eV": 0.0, "absorption_of_a_small_sphere_in_water_um2_per_um3": {"400 to 700 nm": 21, "700 to 1350 nm": 6.4}, "mean_interband_ε2_from_800_to_2500_nm": 34}, "structure": {"cell": {"a": 4.994, "c": 11.733}, "sites": [["Ba", "2g", 0, 0.5, 0.2549], ["Mg", "1a", 0, 0, 0], ["Mg", "1b", 0.5, 0.5, 0], ["Mg", "2g", 0, 0.5, 0.6165], ["Ag", "1c", 0.5, 0.5, 0.5], ["In", "1d", 0, 0, 0.5], ["In", "2g", 0, 0.5, 0.8628]], "relaxed_in": "r²SCAN", "starting_structure": "a calculated one from the Alexandria database"}, "ground_state": {"method": "r²SCAN", "program": "dft", "energy_above_hull_meV_per_atom": 62, "magnetic_order": "none"}, "notes_on_the_results": {"notes": ["The free electrons' plasma energy is 3.64 eV (4.1 across c and 2.6 along c). The plasmon is given for light polarised across c, where the crystal conducts best. With the transitions between bands, the lowest plasmon lies at 9.92 eV, where that polarisation's ε₁ rises through zero and ε₂, with the free electrons' part, is 0.40.", "Up to 8 eV, the mean ε₂ of the transitions between bands has a local peak of 14 at 2.7 eV. For light polarised across c, the ε₂ of the transitions between bands is already over 1 at 0.3 eV, the lowest energy that is looked at, so no onset is given. A clear window, in which it stays under 1 just above the plasmon, is looked for only where the plasmon lies under 5 eV.", "The absorption of a small sphere of it in water has no strong, clear peak between 0.5 and 5 eV, but rises to 161 μm² per μm³ by 5 eV. The sphere's plasmon needs ε₁ near −3.5 and a small ε₂.", "From 2.22 eV to 2.68 eV, ε₁ is negative for one polarisation and positive for another. But to count as hyperbolic it has to be larger in size than ε₂ in both, and no such range is 0.05 eV wide. Within that stretch it comes nearest at 2.42 eV, where ε is −1.0 + 12i across c and 0.82 + 9.8i along c."]}, "run_times": {"this_property": ["r²SCAN single point with independent-particle optics (10 atoms, 196 k-points, 98-point k-mesh for the optics, 151 bands, k·p interpolation between the k-points): 92 s on 4 vCPUs (AMD EPYC)."]}}